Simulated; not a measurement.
{"formula": "CsScNpSe5", "space_group": "Cmcm", "property": "band gap", "method": {"name": "HSE06, without phonons or spin–orbit coupling", "program": "dft", "known_error": "We have no test on such magnets, and in our tests on four magnetic dioxides of actinides HSE06 missed the measured gap by 0.3 eV on average."}, "notes": ["The least direct gap is taken within one spin.", "Spin–orbit coupling, which is left out, splits a partly filled f shell, and may change this gap markedly.", "Coordinates of k are in the reciprocal axes of the conventional cell.", "The remaining notes are on the crystal's structure and ground state.", "A partly filled 5f shell has several states in r²SCAN, and a calculation can end in one that is up to 0.1 eV per atom above the lowest, with another gap and another ranking of the magnetic orders.", "The ground state's moments on neptunium are the spins alone, without the orbital moments that spin–orbit coupling brings. The real moments on neptunium, and their order, may be quite different, or they may vanish.", "r²SCAN puts the filled 5f levels of neptunium too high and the empty ones too low, so the real gap may be much wider than r²SCAN's.", "r²SCAN+rVV10 can choose the wrong magnetic order, or give one to a crystal that really has none."], "caution": "The crystal's structure or ground state is in some doubt; see the notes after the results.", "values": {"band_gap_eV": 1.14, "gap_type": "indirect", "valence_top_at": "Γ", "conduction_bottom_at": "zone-boundary point k = (0.5, 0.5, 0)", "least_direct_gap_eV": 1.38, "least_direct_gap_at": "Γ", "band_gap_with_spin_orbit_eV": null}, "structure": {"cell": {"a": 4.038, "b": 21.338, "c": 10.614}, "sites": [["Cs", "4c", 0, 0.1605, 0.25], ["Sc", "4a", 0, 0, 0], ["Np", "4c", 0, 0.382, 0.25], ["Se", "4c", 0, 0.9791, 0.25], ["Se", "8f", 0, 0.2013, 0.6389], ["Se", "8f", 0, 0.4152, 0.5153]], "relaxed_in": "r²SCAN+rVV10", "starting_structure": "a guess, made by putting other elements into another crystal's structure, and relaxing or resizing it with learned potentials"}, "ground_state": {"method": "r²SCAN+rVV10", "program": "dft", "energy_above_hull_meV_per_atom": 0, "band_gap_eV": 0.19, "band_gap_with_spin_orbit_eV": 0.21, "magnetic_order": "ferromagnetic", "kind_of_order_is_decided_in_this_method": false}, "notes_on_the_results": {"notes": ["Both edges belong to the majority spin.", "HSE06 with spin–orbit coupling isn't set up here for magnets. The change that the coupling makes in r²SCAN+rVV10 would leave a gap of 1.15 eV, but what it does to this partly filled shell there needn't hold in HSE06.", "The remaining notes are on the crystal's structure and ground state.", "The magnetic order is undecided, since the lowest states are too close to rank with confidence.", "The gap depends on the order: in r²SCAN+rVV10 and on the same k-points, another state, with opposed spins and no net moment, has a gap that is 0.23 eV wider."]}, "run_times": {"this_property": ["HSE06 single point with band energies, 2 runs (16 atoms, 20 k-points, bands at 4 k-points, spin-polarised): 9.7 to 18 min each on 16 vCPUs (Intel Xeon).", "PBEsol+U single point, 2 runs (16 atoms, 10 k-points, spin-polarised): 33 to 85 s each on 4 vCPUs (Intel Xeon).", "PBEsol+U search for the lowest filling of the orbitals (16 atoms, 10 k-points, spin-polarised, light settings): 80 s on 4 vCPUs (Intel Xeon).", "Together these used 7.5 vCPU-hours."]}}